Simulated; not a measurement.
{"formula": "CsAsOF4", "space_group": "P2_1/c", "property": "lattice thermal conductivity", "of": {"temperature_K": 600}, "method": {"name": "the phonons' Boltzmann equation with three-phonon, four-phonon and isotope scattering, and wave-like tunnelling between branches, on forces from r²SCAN", "program": "The DFT code, phono3py 4.13 and FourPhonon 1.3, with our own scripts for the force constants", "known_error": "In our tests near 300 K, some in PBEsol, crystals that were too anharmonic for this method or had imaginary modes came out at 0.3 to 4 times the measured value."}, "notes": ["The crystal is taken as perfectly ordered, and any mixing of its elements on one kind of site, as in a solid solution, would usually lower the conductivity, and greatly if their masses differ widely.", "Wavevectors q are in the reciprocal axes of the conventional cell.", "The remaining notes are on the crystal's structure and ground state.", "The gap of a halide in r²SCAN is typically 25 to 35% too narrow, by our tests."], "caution": "Some of these results are doubtful; see the notes after them.", "structure": {"cell": {"a": 5.179, "b": 6.489, "c": 14.145, "beta": 96.16}, "sites": [["Cs", "4e", 0.0984, 0.1216, 0.1558], ["As", "4e", 0.4662, 0.609, 0.0779], ["O", "4e", 0.2968, 0.0869, 0.5053], ["F", "4e", 0.2238, 0.6168, 0.1563], ["F", "4e", 0.3009, 0.685, 0.5159], ["F", "4e", 0.3543, 0.2022, 0.854], ["F", "4e", 0.376, 0.5764, 0.8426]], "relaxed_in": "r²SCAN", "starting_structure": "a calculated one from the Materials Project"}, "values": {"conductivity_W_per_m_K": null}, "ground_state": {"method": "r²SCAN", "program": "dft", "energy_above_hull_meV_per_atom": 0, "magnetic_order": "none"}, "notes_on_the_results": {"notes": ["The conductivity isn't settled, since at 600 K the calculated widths of its phonons are on average 17.1% of their frequencies, counting none as over 100%, and we trust this perturbation theory only up to 8%. Without four-phonon scattering, whose calculated rates are unsure once they are so high, the mean width would be 5.0%. The fitted force constants give no imaginary phonon.", "The solution itself came to 0.49 W/(m K), as a mean over directions. That and the figures below may be far off, and count as no values. In our tests, crystals that were too anharmonic mostly came out at 0.4 to 0.9 times their measured conductivities, but CuI at 4 times. The force constants were fitted to the forces in 70 randomly displaced supercells, with Born charges found by perturbation theory with r²SCAN.", "By direction, the solution came to 0.43 W/(m K) along a, 0.51 along b and 0.52 along c.", "The heat capacity is 2.29 MJ/(m³ K). In displacements as large as classical thermal motion's, the cubic forces are 21% of the harmonic ones. The strongest bonds set that figure, which says little of a loosely held atom. Over all the modes, most of which carry little heat, the phonons' widths are on average 17.1% of their frequencies, and would be 5.0% without four-phonon scattering. Four-phonon collisions make 36% of the scattering of those that carry the heat.", "Half of the heat is carried by phonons below 28 cm⁻¹, and nine tenths below 373, in a spectrum that reaches 760 and whose widest gap runs from 188 to 235. Half is carried by free paths of over 2.3 nm, in modes that hold 0.98% of the heat capacity. Half is carried by phonons that are faster than 1.4 km/s, and half by those that live longer than 1.5 ps. These medians follow whichever modes still carry the heat, so more scattering can raise them.", "By frequency, in steps of 100 cm⁻¹ from zero, the shares of the heat are 82, 0, 0, 8, 1, 2 and 4%, with 2% above 700. By branch, counted from the lowest at each wavevector, the first 6 carry 21, 23, 14, 7, 6 and 1%, and the other 78 together 27%.", "These are the 8 modes with the largest shares of the heat on this mesh of 189 wavevectors, each with its number of equivalent wavevectors, its frequency, speed and lifetime, and their joint share: branch 2 at q = (0, 0, 1/3), ×2, 13 cm⁻¹, 1.6 km/s, 11 ps, 3.9%; branch 3 at q = (1/9, 0, 0), ×2, 17 cm⁻¹, 2.5 km/s, 4.2 ps, 3.1%; branch 1 at q = (1/9, 1/7, 0), ×4, 11 cm⁻¹, 1.4 km/s, 7.3 ps, 2.9%; branch 2 at q = (1/9, 1/7, 0), ×4, 17 cm⁻¹, 1.9 km/s, 3.7 ps, 2.8%; branch 2 at q = (0, 1/7, 1/3), ×4, 19 cm⁻¹, 1.8 km/s, 2.4 ps, 1.7%; branch 3 at q = (1/9, 1/7, 0), ×4, 27 cm⁻¹, 2.2 km/s, 1.7 ps, 1.7%; branch 2 at q = (0, 1/7, 0), ×2, 14 cm⁻¹, 1.9 km/s, 3.6 ps, 1.7%; branch 2 at q = (1/9, 2/7, 0), ×4, 26 cm⁻¹, 1.9 km/s, 2.5 ps, 1.6%. The modes nearest Γ also stand for the longer waves that the mesh misses, so their shares, and those of the lowest frequencies, depend on the mesh. The four-phonon rates are sampled at random, so the lifetime and share of a mode that is scattered mostly that way can be far off.", "It would be 31% higher without four-phonon scattering, the same with one isotope of each element, and the same by relaxation times, which treat every collision as resisting the flow. Tunnelling between modes gives 72% of it, or 0.35 W/(m K), which is left out of the shares of the heat above. Our own correction for the longest sound waves, which phono3py's mesh samples poorly, gives 4% of the conductivity. In grains of 100 nm, whose walls scatter every phonon, it is 0.48 W/(m K), or 98% as much. That includes 0.35 W/(m K) of tunnelling, which was calculated again with the walls' scattering added to the modes' widths. Of the heat in those grains, tunnelling aside, half is carried below 29 cm⁻¹ and nine tenths below 384, and the lowest three branches carry 57%. With tunnelling, the conductivity within such a grain is 0.43 W/(m K) along a, 0.50 along b and 0.51 along c. Tunnelling isn't calculated again for the mean values without four-phonon scattering and with one isotope of each element, but is held at 0.35 W/(m K).", "By the fitted force constants, the lowest optical mode at Γ is 24 cm⁻¹, moving the atoms mostly along a, with 43% of its kinetic energy on Cs, 26% on F and 25% on As; and the lowest mode of the waves that double the cell, at q = (0, 0, 1/2), is 15 cm⁻¹, moving the atoms mostly along a, with 44% of its kinetic energy on Cs, 26% on F and 25% on As. Under 40 cm⁻¹ the fit can be off by tens of cm⁻¹, and can hide a weak instability. A mode can be low because its atoms are heavy, so these shares needn't show which atom is held most loosely.", "At 600 K its phonons are strongly damped. Heat then also shifts their frequencies, which is left out, and can change the value by a third or more.", "A separate calculation of its harmonic spectrum, by frozen waves, found no imaginary mode at its own wavevectors."]}, "run_times": {"this_property": ["Drawing of randomly displaced supercells: 3 s on 4 vCPUs (Intel Xeon).", "r²SCAN single point, 66 runs: from 9 s (140 atoms, 1 k-point) to 43 s (140 atoms, 6 k-points) on 16 vCPUs, summing to 17 min.", "r²SCAN single point, 8 runs (84 atoms, 2 k-points): 19 to 27 s each on 4 vCPUs, summing to 3.3 min.", "r²SCAN DFPT permittivity and Born charges with their ground state (28 atoms, 24 k-points, further k-points of its own for the field's response): 22 s on 16 vCPUs (AMD EPYC).", "phono3py and FourPhonon, phonon Boltzmann transport with three-phonon scattering and randomly sampled four-phonon processes, after a fit of force constants to given forces (28 atoms, 189 three-phonon q-points): 7.6 min on 16 vCPUs (Intel Xeon).", "Together these used 6.9 vCPU-hours."]}}